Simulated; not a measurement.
{"formula": "Rb2Hg3Te4", "space_group": "Pbcn", "property": "core-level shift in X-ray photoemission", "of": {"line": "Hg 4f", "reference": "mercury, in space group 166"}, "method": {"name": "r²SCAN without spin–orbit coupling, with a core electron taken out of one atom in a supercell of 72 atoms, and the valence electrons relaxed (ΔSCF). Our own script subtracts the reference crystal's result", "program": "VASP 6.6.1, with our DFT code and pydefect 0.10.1 for a charged supercell's images", "known_error": "In our tests on 31 lines of mostly covalent crystals with a gap and no oxygen or halogen, it missed the measured shifts by 0.3 eV on average, usually too high, and by about 0.9 in diamond, AlN and ZnS, while in ionic oxides most shifts were about 1 eV too high."}, "notes": ["The hole leaves the supercell charged. The screening part includes a correction of +0.20 eV for its periodic images, with the electrons' permittivity of 6.5 to 8.6 that our DFT code gives in r²SCAN.", "Counted from the valence band's top, as the known error's measurements of such crystals are too, a shift tells as much of that top as of the atom's charge. Counted from the Fermi level, as most spectra are, the line would lie higher by up to that top's real distance from the conduction band. The top is r²SCAN's, whose error differs between kinds of state, so a small shift between two crystals with unlike tops may be the functional's.", "If the valence band's top is mainly of the p states of Te, spin–orbit coupling would raise it, and the shift with it, by tenths of an eV.", "The sites of Hg are numbered as the structure lists them, and a value without a site is the mean over its atoms.", "A positive shift is a higher binding energy than the reference's. The initial-state part is from the level's depth in the ground state, and the screening part is positive where the hole is screened less well than in the reference. Satellites, vibrations and surfaces are left out.", "The level's depth is from the crystal's own cell, and the screening part from two runs of the supercell with the same settings, with the hole and without. There the hole's atom is a species of its own, and the others may have softer PAW files.", "The reference was calculated at its measured structure.", "The remaining notes are on the crystal's structure and ground state.", "The gap in r²SCAN+rVV10 is typically 20 to 30% too narrow, by our tests.", "With spin–orbit coupling a gap in r²SCAN+rVV10 is usually too narrow, so it needn't be nearer the real one than the gap without."], "caution": "The crystal's structure or ground state is in some doubt; see the notes after the results.", "values": {"binding_energy_from_the_valence_band_top_eV": 99.77, "binding_energy_shift_eV": -0.13, "initial_state_part_eV": -0.71, "screening_part_eV": 0.59, "binding_energy_from_the_valence_band_top_by_site_eV": {"Hg1": 99.59, "Hg2": 99.86}, "binding_energy_shift_by_site_eV": {"Hg1": -0.31, "Hg2": -0.04}, "initial_state_part_by_site_eV": {"Hg1": -0.86, "Hg2": -0.64}, "screening_part_by_site_eV": {"Hg1": 0.55, "Hg2": 0.6}, "counted_from": "the valence band's top", "reference_counted_from": "the Fermi level"}, "structure": {"cell": {"a": 12.15, "b": 7.313, "c": 14.435}, "sites": [["Rb", "8d", 0.1341, 0.1581, 0.0444], ["Hg", "4c", 0, 0.3958, 0.25], ["Hg", "8d", 0.1548, 0.1598, 0.7519], ["Te", "8d", 0.0762, 0.3602, 0.6085], ["Te", "8d", 0.1554, 0.1652, 0.3439]], "relaxed_in": "r²SCAN+rVV10", "starting_structure": "a calculated one from the Materials Project"}, "ground_state": {"method": "r²SCAN+rVV10", "program": "our DFT code", "energy_above_hull_meV_per_atom": 0, "magnetic_order": "none"}, "notes_on_the_results": {"notes": ["The remaining notes are on the crystal's structure and ground state.", "The ground state's band edges weren't searched for again with spin–orbit coupling, so its gap with that may be too wide."]}, "run_times": {"this_property": ["Our DFT code, r²SCAN DFPT permittivity and Born charges with their ground state (36 atoms, 16 k-points, 45-point k-mesh for the density and further k-points of its own for the field's response): 7.7 min on 16 vCPUs (Intel Xeon).", "pydefect, image-charge correction: 2 s on 4 vCPUs (AMD EPYC).", "Its runs, timed or not, include those on its reference."]}}